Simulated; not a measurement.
{"formula": "WB4", "space_group": "P6_3/mmc", "property": "the elastic constants, and the bulk, shear and Young's moduli, in a hybrid", "method": {"name": "small strains in a hybrid, starting from the crystal as relaxed in r²SCANh", "program": "dft", "run_in": "r²SCANh", "as_run": ["The DFT code strained the relaxed crystal in r²SCANh. Its stresses are corrected for a coarse k-mesh by runs of r²SCAN. r²SCAN has next to no gap there, so a second coarse mesh checks that correction. With unscreened exchange a metal's shear constants may be further off."], "in_general": "The crystal is strained slightly along each independent direction, in the hybrid that relaxed it and its own magnetic order. Each cell's atoms are relaxed on a coarse k-mesh, and r²SCAN's change of stress on a fine one corrects for that, except in a magnetic or correlated insulator, or where a strain nearly closes r²SCAN's gap. The moduli are Hill's means at 0 K. The DFT code relaxes the crystal and each strained cell's atoms, and gives the stresses. Our own scripts combine them and fit the constants.", "caveats": ["Those differ slightly, which adds to the error of any difference between the runs, and can by itself fail a check.", "Two compounds called WB₄ have this group. This is the stoichiometric one, made under high pressure, and a model of the usual one, which is about WB₄.₂, is calculated apart."]}, "caution": "Some of these results are doubtful; see the notes after them.", "structure": {"cell": {"a": 2.945, "c": 10.931}, "sites": [["W", "2c", "1/3", "2/3", 0.25], ["B", "4f", "1/3", "2/3", 0.0459], ["B", "4f", "1/3", "2/3", 0.6114]], "relaxed_in": "r²SCANh", "starting_structure": "a calculated one from the Open Quantum Materials Database"}, "values": {"bulk_modulus_in_GPa": 313, "shear_modulus_in_GPa": 236, "Young's_modulus_in_GPa": 566}, "notes_on_the_results": {"notes": ["The DFT code strained the relaxed crystal in r²SCANh. Its stresses are corrected for a coarse k-mesh by runs of r²SCAN. r²SCAN has next to no gap there, so a second coarse mesh checks that correction. With unscreened exchange a metal's shear constants may be further off.", "Elastic constants in GPa (atoms relaxed under strains of about 2%, x along a and y in the plane of a and b): C₁₁ = 595, C₁₂ = 126, C₁₃ = 101, C₃₃ = 1044, C₄₄ = 182.", "A polycrystal, by Hill's mean: bulk modulus 313 GPa, shear modulus 236 GPa, Young's modulus 566 GPa, Poisson's ratio 0.20.", "With 300 k-points on the coarse mesh in place of 243, the bulk and shear moduli are 313 and 235 GPa, and single strains' stiffnesses move by up to 1%.", "Held at r²SCANh's lattice and not its own, and with its atoms relaxed, r²SCAN gives a bulk modulus of 312 GPa and a shear modulus of 233 GPa."], "on_the_method": {"caveats": ["With 300 k-points on the coarse mesh in place of 243, the bulk and shear moduli are 313 and 235 GPa, and single strains' stiffnesses move by up to 1%."]}}, "run_times": {"this_calculation": ["r²SCAN relaxation in a fixed cell for the elastic constants, 5 runs (10 atoms, 2,400 k-points): from 22 s (4 steps) to 68 s (6 steps) on 16 vCPUs (Intel Xeon), summing to 3.4 min.", "r²SCANh relaxation in a fixed cell for the elastic constants, 4 runs (10 atoms, 243 k-points): from 83 s (5 steps) to 3.2 min (6 steps) on 16 vCPUs, summing to 8.4 min.", "r²SCAN single point for the elastic constants, 8 runs (10 atoms): from 3 s to 5 s (both of those: 243 k-points) on 4 vCPUs, summing to 29 s.", "r²SCAN single point for the elastic constants, 2 runs (10 atoms, 2,400 k-points): 5 s each on 4 vCPUs (AMD EPYC).", "r²SCAN single point for the elastic constants, 2 runs (10 atoms, 2,400 k-points): 6 to 8 s each on 16 vCPUs (AMD EPYC).", "r²SCANh single point for the elastic constants, 4 runs (10 atoms, 300 k-points): 16 to 40 s each on 16 vCPUs, summing to 1.7 min.", "Together these used 3.7 vCPU-hours."]}}